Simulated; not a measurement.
{"formula": "YRhP", "space_group": "P-6m2", "property": "electric field gradients and quadrupole couplings", "method": {"name": "r²SCAN", "program": "dft", "known_error": "In our tests on 74 crystals, 83 quadrupole couplings of various elements lay typically 10% from the measured ones, and within 25% four times in five, though small ones can be far off."}, "notes": ["The gradients are for atoms at rest. Vzz is the tensor's principal value of largest size."], "caution": "Some of these results are doubtful; see the notes after them.", "structure": {"cell": {"a": 4.031, "c": 3.953}, "sites": [["Y", "1a", 0, 0, 0], ["Rh", "1d", "1/3", "2/3", 0.5], ["P", "1f", "2/3", "1/3", 0.5]], "relaxed_in": "r²SCAN", "starting_structure": "a calculated one from the Alexandria database"}, "values": {"sites": {"Y": {"Vzz_1e21_V_per_m2": -1.85, "asymmetry": 0.0}, "Rh": {"Vzz_1e21_V_per_m2": 10.8, "asymmetry": 0.0}, "P": {"Vzz_1e21_V_per_m2": -0.22, "asymmetry": 0.0, "Vzz_axis": "along c"}}}, "ground_state": {"method": "r²SCAN", "program": "dft", "energy_above_hull_meV_per_atom": 44, "magnetic_order": "none"}, "notes_on_the_results": {"notes": ["At P, a coarser mesh of k-points changes the gradient by 13%.", "By Löwdin's projections, P's p orbital along the axis of Vzz holds 1.35 electrons, and the two across it 1.25 each on average. These counts move charge from anions to cations, so they compare only between sites with like neighbours, and to about 0.03 electron. In our tests an imbalance of under 0.2 electron followed the gradient poorly.", "At Y and Rh, a coarser mesh of k-points may change the gradient by up to a quarter, or by 0.04 × 10²¹ V/m² where it is small.", "The remaining notes are on the crystal's structure and ground state.", "Another structure of this formula, one built by analogy with a form of LaRhP, in space group I4_1md, lies 35 meV per atom below the crystal."]}, "run_times": {"this_property": ["r²SCAN single point with electric field gradients (3 atoms, 28×28×28 k-mesh): 18 s on 16 vCPUs (Intel Xeon).", "r²SCAN single point with electric field gradients (3 atoms, 8,400 k-points): 28 s on 4 vCPUs (Intel Xeon).", "r²SCAN single point (3 atoms, 17×17×17 k-mesh): 36 s on 4 vCPUs (Intel Xeon).", "Together these used 9.1 vCPU-minutes."]}}